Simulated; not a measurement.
{"formula": "LaAu4Si2", "space_group": "Cmmm", "property": "core-level shift in X-ray photoemission", "of": {"line": "Si 2p", "reference": "silicon, in space group 227"}, "method": {"name": "r²SCAN without spin–orbit coupling, with a core electron lifted to the Fermi level on one atom in a supercell of 42 atoms, and the valence electrons relaxed (ΔSCF). Our own script subtracts the reference crystal's result", "program": "VASP 6.6.1, with our DFT code and pydefect 0.10.1 for a charged supercell's images", "known_error": "In our tests on 43 lines of metals it missed the measured shifts by 0.3 eV on average, and Pd's and Pt's in intermetallics were about 0.6 too high."}, "notes": ["The reference is counted from its valence band's top, so the shift is higher than it would be from its Fermi level, by up to its gap. The reference's hole is corrected for its periodic images, and that is subtracted with it.", "A positive shift is a higher binding energy than the reference's. The initial-state part is from the level's depth in the ground state, and the screening part is positive where the hole is screened less well than in the reference. Satellites, vibrations and surfaces are left out.", "The level's depth is from the crystal's own cell, and the screening part from two runs of the supercell with the same settings, with the hole and without. There the hole's atom is a species of its own, and the others may have softer PAW files.", "The reference was calculated at its measured structure."], "structure": {"cell": {"a": 4.422, "b": 13.626, "c": 4.437}, "sites": [["La", "2a", 0, 0, 0], ["Au", "4i", 0, 0.3246, 0], ["Au", "4j", 0, 0.1753, 0.5], ["Si", "4j", 0, 0.4111, 0.5]], "relaxed_in": "r²SCAN", "starting_structure": "a calculated one from the Alexandria database"}, "values": {"binding_energy_from_the_fermi_level_eV": 99.42, "binding_energy_shift_eV": 0.63, "initial_state_part_eV": 1.11, "screening_part_eV": -0.48, "counted_from": "the Fermi level", "reference_counted_from": "the valence band's top"}, "ground_state": {"method": "r²SCAN", "program": "our DFT code", "energy_above_hull_meV_per_atom": 0, "magnetic_order": "none"}, "run_times": {"this_property": ["Our DFT code, r²SCAN DFPT permittivity and Born charges with their ground state (2 atoms, 9×9×9 k-mesh, further k-points of its own for the field's response): 3 s on 4 vCPUs (AMD EPYC).", "pydefect, image-charge correction: 2 s on 4 vCPUs (AMD EPYC).", "Its runs, timed or not, include those on its reference."]}}